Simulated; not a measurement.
{"material": "amorphous Zr₃₀Hf₂₅Si₂₅Mg₂₀ oxide", "family": "amorphous high-κ oxides", "design": {"base": "Zr", "second": "Si", "second_percent": 25, "third": "Mg", "third_percent": 20, "fourth": "Hf", "fourth_percent": 25, "nitrogen": 0}, "nominal_atomic_percent": {"Hf": 8.93, "Mg": 7.14, "O": 64.29, "Si": 8.93, "Zr": 10.71}, "method": "One cell of this glass, which learned potentials quenched from the melt and DFT then relaxed. One cell's values scatter about the glass's. Springs kept the hot anions from pairing. So fast a quench leaves more disorder than a real glass has, and the composition may really crystallise or unmix. VASP then calculated the cells in r²SCAN+rVV10 at one k-point, without spin. A cell counts as relaxed if no force is over 0.15 eV/Å. A learned potential proposes how the ions follow a strain or a field, and directions in which it slides are pinned. That can leave one cell's modulus a fifth too high. The moduli are Voigt's averages, an upper bound. Neighbours are counted within 1.32 times the cation's usual distance to its three nearest anions, and their means are over the cations. The mean bond length averages each kind of bond's median. The formation energy is from the elements' crystals and molecules, whose runs had their own cutoff and k-meshes, with no correction. The electrons' responses are plain r²SCAN's. The spectrum is of independent electrons on a finer mesh, with the empty bands raised by HSE06's shift. Tauc's line is fitted where α is 30,000 to 200,000 per cm, and no gap is given where it ends well below the cells' lowest transitions. The index is at 633 nm, from ε∞ in a finite field, with that spectrum's dispersion.", "check_against_measurements": {"summary": "Against measurements on dense films and bulk glasses of oxides and oxynitrides, this method's mean error, and its root-mean-square error in a change, were: density 1% low and 5% (45 cases); Young's modulus 18% low and 21% (29 cases); index 1% high and 3% (34 cases); dielectric constant κ 3% low and 37% (76 cases); Tauc gap 13% low and 23% (31 cases, and 1 with no value). Over amorphous materials of all sorts, they were 1% high and 2% for 50 bond lengths, and 1% high and 13% for 53 coordination numbers. No formation energy or thermal conductivity was compared.", "properties": {"density": {"bar": "met", "least_change_taken_as_resolved": "12%"}, "Young's modulus": {"bar": "missed, with an error in a change of 21% (23% among films), against a bar of 11% and 64% for predicting no change", "least_change_taken_as_resolved": "26%"}, "refractive index": {"bar": "missed, with an error in a change of 4.1% among films, against a bar of 3.5% and 19% for predicting no change", "least_change_taken_as_resolved": "7%"}, "dielectric constant κ": {"bar": "missed, with an error in a change of 37% (45% among films), against a bar of 15% and 90% for predicting no change", "least_change_taken_as_resolved": "57%"}, "Tauc gap": {"bar": "missed, with an error in a change of 23%, against a bar of 9% and 39% for predicting no change", "least_change_taken_as_resolved": "26%"}, "mean bond length": {"bar": "missed, with an error in a change of 2.7% among films, against a bar of 2% and 22% for predicting no change", "least_change_taken_as_resolved": "4%"}, "mean coordination number": {"bar": "missed, with an error in a change of 13% (15% among films), against a bar of 10% and 69% for predicting no change", "least_change_taken_as_resolved": "17%"}}}, "known_limit": "In the comparison with measurements, five of nine films with much La or Zr had a calculated κ of 1.6 to 1.8 times the measured one, though two of LaLuO₃ had a third too little. So a rise in κ that comes from adding either may not be real.", "atoms_in_the_cell": {"Hf": 9, "Mg": 7, "O": 63, "Si": 9, "Zr": 10}, "density_g_per_cm3": 5.226, "youngs_modulus_gpa": 109.089, "mean_coordination": 5.343, "mean_bond_length_angstrom": 1.996, "formation_energy_ev_per_atom": -3.363, "static_dielectric_constant": 13.484, "refractive_index": 1.886, "tauc_gap_ev": 5.347, "bulk_modulus_gpa": 64.723, "shear_modulus_gpa": 44.742, "electronic_dielectric_constant": 3.468, "hse06_gap_between_levels_at_gamma_ev": 5.317, "failures": [], "structure_from_the_learned_potential": {"cubic_cell_side_angstrom": 10.788, "positions_angstrom": {"Hf": [[0.985, 3.829, 1.433], [1.063, 7.035, 8.009], [0.923, 7.538, 2.151], [7.587, 9.908, 1.092], [7.87, 0.465, 9.238], [1.915, 10.705, 1.878], [4.794, 5.945, 7.729], [4.974, 0.037, 3.762], [4.956, 1.041, 0.576]], "Mg": [[5.688, 7.584, 10.536], [1.735, 9.22, 10.074], [5.937, 3.374, 2.493], [6.235, 2.239, 6.484], [9.426, 7.446, 5.295], [3.992, 6.108, 2.642], [9.745, 4.674, 9.012]], "O": [[4.476, 2.19, 9.756], [2.133, 2.251, 2.232], [0.297, 7.133, 4.153], [3.636, 1.86, 4.648], [4.643, 1.798, 2.553], [0.612, 10.688, 10.739], [7.448, 3.408, 5.388], [4.592, 4.755, 9.475], [6.0, 6.21, 3.037], [3.276, 6.902, 8.629], [10.605, 3.422, 5.49], [8.469, 10.166, 2.821], [4.293, 6.725, 0.747], [0.476, 0.184, 6.684], [6.264, 7.262, 8.692], [8.408, 0.958, 0.456], [0.331, 9.541, 2.742], [7.662, 8.209, 6.246], [9.779, 1.239, 8.928], [1.897, 6.511, 6.092], [3.09, 0.048, 6.488], [1.727, 9.131, 8.108], [6.978, 7.921, 1.199], [7.733, 2.745, 2.8], [2.09, 8.769, 1.164], [10.122, 3.627, 2.567], [6.473, 4.522, 7.551], [6.326, 2.809, 0.646], [6.843, 1.894, 8.341], [10.285, 4.852, 0.226], [9.022, 3.763, 7.474], [3.242, 0.149, 0.409], [9.551, 9.505, 4.943], [4.198, 4.161, 2.764], [6.033, 9.142, 4.484], [4.939, 6.485, 5.848], [8.921, 1.268, 5.872], [5.876, 10.482, 2.007], [1.909, 2.455, 6.664], [8.119, 5.874, 5.911], [6.208, 10.6, 10.326], [3.283, 4.548, 7.23], [0.68, 5.04, 7.952], [8.193, 7.251, 3.569], [10.033, 7.621, 7.382], [10.707, 2.363, 0.367], [1.688, 8.965, 5.486], [8.043, 5.591, 1.344], [2.213, 4.02, 10.46], [6.22, 0.781, 5.214], [8.178, 3.755, 10.007], [1.777, 5.73, 1.607], [8.894, 6.479, 9.647], [1.189, 7.188, 9.997], [4.391, 2.209, 7.159], [8.379, 9.271, 9.976], [10.306, 1.035, 3.581], [9.95, 7.351, 1.24], [3.127, 10.33, 3.34], [2.732, 7.323, 3.578], [7.854, 10.111, 7.624], [2.242, 3.916, 4.173], [1.392, 1.86, 9.008]], "Si": [[7.852, 4.442, 6.582], [9.914, 10.257, 3.55], [0.262, 1.269, 10.002], [1.718, 9.98, 6.733], [1.749, 7.513, 4.825], [9.319, 6.15, 0.394], [3.301, 2.876, 3.293], [3.257, 1.627, 6.209], [7.355, 6.753, 2.295]], "Zr": [[8.203, 8.035, 8.337], [8.671, 2.936, 0.988], [10.443, 1.936, 6.992], [9.188, 2.645, 4.199], [2.853, 5.973, 10.451], [3.024, 3.115, 8.752], [7.702, 10.19, 5.616], [1.612, 4.434, 5.959], [6.24, 3.45, 9.492], [6.484, 7.204, 4.928]]}}, "structure_relaxed_by_dft": {"cubic_cell_side_angstrom": 10.787, "positions_angstrom": {"Hf": [[0.99, 3.834, 1.439], [1.068, 7.034, 8.017], [0.927, 7.543, 2.148], [7.603, 9.904, 1.098], [7.856, 0.451, 9.236], [1.917, 10.716, 1.88], [4.788, 5.943, 7.724], [4.978, 0.032, 3.766], [4.958, 1.033, 0.576]], "Mg": [[5.697, 7.597, 10.531], [1.749, 9.221, 10.077], [5.933, 3.365, 2.493], [6.23, 2.246, 6.485], [9.429, 7.459, 5.298], [3.993, 6.109, 2.637], [9.756, 4.662, 9.02]], "O": [[4.462, 2.195, 9.768], [2.133, 2.227, 2.217], [0.296, 7.127, 4.154], [3.639, 1.861, 4.644], [4.636, 1.799, 2.547], [0.613, 10.689, 10.738], [7.449, 3.424, 5.391], [4.575, 4.751, 9.468], [5.995, 6.208, 3.039], [3.267, 6.898, 8.626], [10.598, 3.439, 5.502], [8.488, 10.159, 2.827], [4.307, 6.722, 0.739], [0.467, 0.18, 6.7], [6.253, 7.253, 8.683], [8.413, 0.945, 0.454], [0.352, 9.539, 2.751], [7.66, 8.227, 6.23], [9.765, 1.238, 8.932], [1.9, 6.515, 6.097], [3.084, 0.047, 6.485], [1.735, 9.117, 8.104], [6.972, 7.921, 1.21], [7.726, 2.736, 2.802], [2.095, 8.767, 1.162], [10.116, 3.632, 2.567], [6.466, 4.516, 7.556], [6.323, 2.79, 0.645], [6.835, 1.892, 8.346], [10.294, 4.857, 0.232], [9.02, 3.75, 7.485], [3.245, 0.133, 0.402], [9.566, 9.512, 4.952], [4.197, 4.159, 2.765], [6.027, 9.138, 4.472], [4.935, 6.473, 5.842], [8.92, 1.277, 5.866], [5.909, 10.518, 2.016], [1.897, 2.453, 6.644], [8.123, 5.893, 5.953], [6.204, 10.585, 10.327], [3.278, 4.54, 7.218], [0.686, 5.032, 7.955], [8.198, 7.236, 3.579], [10.037, 7.628, 7.379], [10.702, 2.369, 0.369], [1.677, 8.967, 5.477], [8.044, 5.59, 1.34], [2.204, 4.018, 10.467], [6.219, 0.792, 5.212], [8.169, 3.764, 10.01], [1.785, 5.731, 1.611], [8.895, 6.472, 9.637], [1.181, 7.18, 10.001], [4.387, 2.207, 7.16], [8.363, 9.26, 9.973], [10.324, 1.045, 3.579], [9.949, 7.361, 1.239], [3.128, 10.335, 3.34], [2.734, 7.324, 3.577], [7.87, 10.109, 7.619], [2.22, 3.898, 4.145], [1.373, 1.872, 8.993]], "Si": [[7.855, 4.446, 6.596], [9.935, 10.262, 3.557], [0.252, 1.273, 10.002], [1.711, 9.974, 6.732], [1.75, 7.513, 4.824], [9.323, 6.156, 0.389], [3.303, 2.861, 3.28], [3.251, 1.627, 6.205], [7.354, 6.749, 2.298]], "Zr": [[8.2, 8.028, 8.32], [8.663, 2.929, 0.985], [10.443, 1.94, 7.002], [9.189, 2.659, 4.194], [2.856, 5.971, 10.456], [3.015, 3.117, 8.753], [7.713, 10.204, 5.608], [1.607, 4.44, 5.943], [6.229, 3.45, 9.49], [6.484, 7.203, 4.93]]}}, "run_times": ["melt and quench on the learned potential PET-MAD-S 1.6 (with VASP's single points, to correct its pressure), 6 runs (98 to 103 atoms): 5,741 to 18,118 s each on 4 vCPUs (AMD EPYC).", "r²SCAN+rVV10 relaxation in VASP, 6 runs (98 to 103 atoms): 280 to 866 s each on 16 vCPUs (AMD EPYC, Intel Xeon).", "r²SCAN response to a field in VASP, 4 runs (98 to 101 atoms): 1,260 to 2,669 s each on 16 vCPUs (AMD EPYC, Intel Xeon).", "r²SCAN+rVV10 force constants in VASP, 4 runs (98 to 101 atoms): 422 to 864 s each on 16 vCPUs (AMD EPYC).", "r²SCAN+rVV10 elastic constants in VASP, 6 runs (98 to 103 atoms): 694 to 1,711 s each on 16 vCPUs (AMD EPYC).", "HSE06 levels in VASP, 4 runs (98 to 101 atoms): 180 to 291 s each on 16 vCPUs (AMD EPYC).", "r²SCAN optical spectrum in VASP, 4 runs (98 to 101 atoms): 577 to 1,504 s each on 16 vCPUs (AMD EPYC)."]}